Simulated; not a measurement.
{"formula": "Sc3RuPt2Ge3", "space_group": "Amm2", "property": "orbital make-up of the electronic states", "method": {"name": "r²SCAN, with Löwdin's projections of the states", "program": "our DFT code", "known_error": "In our tests on 61 crystals, our DFT code and VASP agreed within 0.05 eV on a centre and 1 point on a share nine times in ten, but another choice of orbitals often changes a share by 10 to 60% of itself, and typically moves a centre by 0.1 eV, or by 0.3 for an early metal's d and 0.7 for a metal's p."}, "notes": ["Our DFT code projects the states on free atoms' orbitals, made orthogonal by Löwdin's method, and our own script averages over energy, so counts and shares are approximate.", "A shell's centre is the mean energy of the middle 80% of its filled states, over all its element's atoms, and its marks are the means around their 10% and 90% points. Its count includes its share of the bonds, so a formally empty shell has one too.", "Energies are from the Fermi level, and states are counted down to −12 eV, or −17 for Sc 3d, Ge 4s and Ge 4p. A shell may have gaps between its marks, so its centre is a mean and needn't be a level. Weight in a distant band can pull a mark far out, and the centre too.", "Densities of states are of both spins, and are converged to about 5%, except beside narrow peaks and in dips. Those at the Fermi level are averaged over about 0.1 eV, so beside a steep edge they take in its tail.", "The rest of the states lies in shells that aren't named, such as most elements' outer s, or in no orbital, as between the atoms. Most metals' empty p shells aren't projected on, so their neighbours' counts and shares take in part of that weight.", "The d shell of Sc is wide enough to take in part of the neighbours' states, so its weight in the filled states and at the Fermi level can be too high.", "These states are calculated without spin–orbit coupling, which would split Pt 5d."], "structure": {"cell": {"a": 3.927, "b": 11.503, "c": 6.674}, "sites": [["Sc", "2a", 0, 0, 0], ["Sc", "4d", 0, 0.2101, 0.3645], ["Ru", "2b", 0.5, 0, 0.3358], ["Pt", "4e", 0.5, 0.1246, 0.7016], ["Ge", "2a", 0, 0, 0.568], ["Ge", "4e", 0.5, 0.1641, 0.0803]], "relaxed_in": "r²SCAN", "starting_structure": "a calculated one from the Open Quantum Materials Database"}, "values": {"filled_shells": {"Sc 3d": {"electrons_per_atom": 1.9, "centre_eV": -2.36, "lower_mark_eV": -6.7, "upper_mark_eV": -0.4}, "Ru 4d": {"electrons_per_atom": 7.5, "centre_eV": -2.38, "lower_mark_eV": -5.0, "upper_mark_eV": -0.8}, "Pt 5d": {"electrons_per_atom": 8.9, "centre_eV": -4.06, "lower_mark_eV": -5.8, "upper_mark_eV": -2.1}, "Ge 4s": {"electrons_per_atom": 1.4, "centre_eV": -9.5, "lower_mark_eV": -10.8, "upper_mark_eV": -4.7}, "Ge 4p": {"electrons_per_atom": 3.1, "centre_eV": -3.52, "lower_mark_eV": -6.1, "upper_mark_eV": -1.0}}, "states_at_the_fermi_level_per_eV_per_atom": 0.49, "mean_states_per_eV_per_atom_in_ranges_from_the_fermi_level": {"−1.5 to 0 eV": 0.55, "−0.3 to 0 eV": 0.39, "0 to 0.3 eV": 0.45, "0 to 1.5 eV": 0.48}, "shares_at_the_fermi_level_percent": {"Sc 3d": 38, "Pt 5d": 18, "Ru 4d": 18, "Ge 4p": 17, "Ge 4s": 3, "the rest": 6}, "states_at_the_fermi_level_per_eV_per_atom_of_its_element": {"Sc 3d": 0.56, "Ru 4d": 0.78, "Pt 5d": 0.41, "Ge 4s": 0.038, "Ge 4p": 0.25}}, "ground_state": {"method": "r²SCAN", "program": "our DFT code", "energy_above_hull_meV_per_atom": 23, "magnetic_order": "none"}, "notes_on_the_results": {"notes": ["Within 1.5 eV of the Fermi level the density of states, per eV and atom and averaged over about 0.1 eV, is highest (0.80) at −1.20 eV. Within 1.5 eV of the Fermi level it is lowest (0.27) at +1.10 eV."]}, "run_times": {"this_property": ["Our DFT code, r²SCAN single point with density of states (9 atoms, 324 k-points, 2,448-point k-mesh for the density of states): 41 s on 16 vCPUs (AMD EPYC)."]}}